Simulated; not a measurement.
{"material": "Zn(0001) on C(001) (diamond structure)", "family": "metal films on covalent crystals", "design": {"metal": "Zn(0001)", "substrate": "diamond(001)"}, "interface": "Zn(0001) on C(001) (diamond structure)", "metal_structure": "hcp", "model": "A clean film on a clean face, at 0 K. It is strained to a common cell with at least six of its atoms to a layer, and never to a smaller one or a multiple of that, even where the two lattices match, so it usually meets the face at many different sites. The work of adhesion is the work to part them, or twice the metal's surface energy if that is less. The contact angle follows from it by the Young–Dupré equation.", "method": "r²SCAN+rVV10 with PAW at 450 eV, in the DFT code. The learned potential PET-MAD searched for the face's reconstruction and the film's placing, and DFT relaxed the lowest that it found, with the ceramic's lower half held and the film's outer layers rigid. There is no dipole correction. Each material's crystal and surface energy, and an insulator's band edges, were calculated once beforehand, and aren't among this design's timed runs.", "check_against_measurements": {"summary": "This method failed its check. The work of adhesion was compared with published wetting, mostly read at second hand. Nearly all is of liquid drops, whose works were divided by 0.78, the median ratio of the liquids' measured tensions to the calculated surface energies. On 27 pairs, changes were 0.65 J/m² off, where 0.45 was allowed and predicting none gives 0.61, and the values were 0.7 J/m² too high on average, perhaps because the measured faces were oxidised. Changes of metal on one crystal were 0.44 off, against 0.70, and changes of crystal 0.92, against 0.36. The angle was not scored, and the height and the barrier are unchecked. Only six of the listed crystals were compared, and no film of Sb, Bi or a compound.", "properties": {}}, "caution": "Some of these results are doubtful; see the notes after them.", "work_of_adhesion_J_per_m2": 1.15, "work_to_part_J_per_m2": 1.91, "work_to_part_before_sides_relax_J_per_m2": 4.11, "work_to_part_by_PET_MAD_J_per_m2": 1.25, "given_back_as_sides_relax_J_per_m2": {"film": 0.77, "ceramic": 1.43}, "contact_angle_degrees": 0, "metal_surface_energy_J_per_m2": 0.58, "ceramic_surface_energy_mean_of_both_faces_J_per_m2": 5.57, "first_layer_above_highest_ceramic_atom_angstrom": 2.01, "first_layer_to_nearest_ceramic_atom": {"Zn–C": {"least_angstrom": 1.99, "mean_angstrom": 2.27, "film_atoms": 13, "film_atoms_near_the_least": 11, "near_means_within_angstrom": 0.35}}, "in_the_top_angstrom_of_a_cell_of_the_bare_face": "4 C", "area_angstrom2": 76.0, "film_principal_strains": [0.0513, -0.0633], "angle_as_laid_between_film_shortest_in_plane_bond_and_face_shortest_repeat_degrees": 26.6, "k_mesh": [4, 3, 1], "electron_barrier_with_HSE06_edges_eV": 4.44, "ceramic_HSE06_gap_on_its_mesh_eV": 5.34, "barrier_range_over_the_middle_atoms_eV": 0.38, "barrier_definition": "The bulk's HSE06 conduction edge, lined up on the electrostatic potential at the slab's middle atoms, less the slab's r²SCAN+rVV10 Fermi level. The range is the span of those atoms' line-ups. That span is between single sites of a thin, relaxed slab, and isn't the mean's error. In 173 test designs the innermost atoms alone moved the mean by at most about 0.25 eV.", "bulk_HSE06_and_r2SCAN_edges_seconds_on_16_CPUs": 7, "structure_relaxed_by_PET_MAD": {"cell_angstrom": [[5.032, 5.032, 0.0], [-10.064, 5.032, 0.0], [0.0, 0.0, 28.494]], "elements": ["C", "C", "C", "C", "C", "C", "C", "C", "C", "C", "C", "C", "C", "C", "C", "C", "C", "C", "C", "C", "C", "C", "C", "C", "C", "C", "C", "C", "C", "C", "C", "C", "C", "C", "C", "C", "C", "C", "C", "C", "C", "C", "C", "C", "C", "C", "C", "C", "C", "C", "C", "C", "C", "C", "C", "C", "C", "C", "C", "C", "C", "C", "C", "C", "C", "C", "C", "C", "C", "C", "C", "C", "C", "C", "C", "C", "C", "C", "C", "C", "C", "C", "C", "C", "C", "C", "C", "C", "C", "C", "C", "C", "C", "C", "C", "C", "C", "C", "C", "C", "C", "C", "C", "C", "C", "C", "C", "C", "C", "C", "C", "C", "C", "C", "C", "C", "C", "C", "C", "C", "Zn", "Zn", "Zn", "Zn", "Zn", "Zn", "Zn", "Zn", "Zn", "Zn", "Zn", "Zn", "Zn", "Zn", "Zn", "Zn", "Zn", "Zn", "Zn", "Zn", "Zn", "Zn", "Zn", "Zn", "Zn", "Zn", "Zn", "Zn", "Zn", "Zn", "Zn", "Zn", "Zn", "Zn", "Zn", "Zn", "Zn", "Zn", "Zn", "Zn", "Zn", "Zn", "Zn", "Zn", "Zn", "Zn", "Zn", "Zn", "Zn", "Zn", "Zn", "Zn"], "positions_angstrom": [[-4.344, 3.776, 5.5], [-4.344, 6.292, 5.5], [-4.344, 8.807, 5.5], [0.687, 1.26, 5.5], [0.687, 3.776, 5.5], [0.687, 6.292, 5.5], [-0.688, 3.776, 5.5], [-0.688, 6.292, 5.5], [-5.72, 3.776, 5.5], [-5.72, 6.292, 5.5], [-5.72, 8.808, 5.5], [-0.688, 1.26, 5.5], [-3.866, 2.517, 6.179], [-3.866, 5.033, 6.179], [-3.866, 7.549, 6.179], [-8.898, 5.033, 6.179], [1.165, 2.517, 6.179], [1.165, 5.033, 6.179], [-1.166, 2.518, 6.179], [-1.166, 5.034, 6.179], [-1.166, 7.549, 6.179], [-6.198, 5.034, 6.179], [-6.198, 7.549, 6.179], [3.866, 5.034, 6.179], [-5.032, 2.517, 7.237], [-5.032, 5.033, 7.237], [-5.032, 7.549, 7.237], [-0.0, 0.001, 7.237], [-0.0, 2.517, 7.237], [-0.0, 5.033, 7.237], [-2.516, 2.517, 6.983], [-2.516, 5.033, 6.983], [-2.516, 7.549, 6.983], [-7.548, 5.033, 6.983], [2.516, 2.517, 6.983], [2.516, 5.033, 6.983], [-2.516, 3.775, 7.928], [-2.516, 6.291, 7.928], [-7.548, 3.775, 7.928], [-7.548, 6.291, 7.928], [2.516, 3.775, 7.928], [-2.516, 1.259, 7.928], [-5.032, 3.775, 8.072], [-5.032, 6.291, 8.072], [-5.032, 8.807, 8.072], [-0.0, 1.259, 8.072], [-0.0, 3.775, 8.072], [-0.0, 6.291, 8.072], [-3.774, 3.774, 8.896], [-3.774, 6.29, 8.896], [-3.774, 8.806, 8.896], [1.258, 1.258, 8.896], [1.258, 3.774, 8.896], [1.258, 6.29, 8.896], [-1.258, 3.774, 8.896], [-1.258, 6.29, 8.896], [-6.29, 3.774, 8.896], [-6.29, 6.29, 8.896], [3.774, 3.774, 8.896], [-1.258, 1.258, 8.896], [-3.751, 2.514, 9.785], [-3.751, 5.032, 9.782], [-3.752, 7.549, 9.784], [-8.783, 5.034, 9.785], [1.28, 2.517, 9.789], [1.281, 5.03, 9.787], [-1.282, 2.515, 9.786], [-1.282, 5.03, 9.785], [-1.282, 7.547, 9.781], [-6.314, 5.034, 9.784], [-6.314, 7.549, 9.786], [3.75, 5.032, 9.788], [-5.034, 2.514, 10.612], [-5.032, 5.034, 10.613], [-5.034, 7.55, 10.618], [-0.0, 0.002, 10.619], [-0.003, 2.517, 10.62], [0.001, 5.03, 10.617], [-2.515, 2.514, 10.737], [-2.519, 5.03, 10.732], [-2.515, 7.548, 10.73], [-7.549, 5.035, 10.734], [2.518, 2.518, 10.742], [2.514, 5.031, 10.742], [-2.52, 3.77, 11.661], [-2.517, 6.288, 11.654], [-7.547, 3.779, 11.656], [-7.546, 6.293, 11.67], [2.516, 3.775, 11.676], [-2.518, 1.257, 11.672], [-0.001, 6.287, 11.459], [-5.035, 3.773, 11.451], [-5.031, 6.293, 11.462], [-5.032, 8.81, 11.464], [-0.002, 1.261, 11.466], [-0.004, 3.775, 11.469], [-3.878, 3.765, 12.457], [-3.865, 6.294, 12.467], [-3.864, 8.809, 12.468], [1.164, 1.262, 12.478], [1.161, 3.773, 12.49], [1.156, 6.29, 12.484], [-1.17, 3.78, 12.48], [-1.17, 6.284, 12.458], [-6.196, 3.782, 12.457], [-6.19, 6.285, 12.484], [-6.192, 8.813, 12.488], [-1.164, 1.252, 12.482], [-4.264, 2.516, 13.255], [-4.218, 5.025, 13.242], [-4.228, 7.554, 13.25], [-9.248, 5.035, 13.261], [0.776, 2.515, 13.257], [0.796, 5.033, 13.277], [-0.816, 2.517, 13.271], [-0.803, 5.037, 13.265], [-0.838, 7.549, 13.237], [-5.809, 5.027, 13.262], [-5.83, 7.548, 13.272], [4.255, 5.034, 13.274], [-3.41, 10.172, 15.154], [-4.486, 7.716, 15.338], [-0.942, 9.949, 15.312], [-4.434, 12.572, 15.45], [-5.998, 10.072, 15.364], [-1.99, 12.549, 15.054], [-6.96, 12.517, 15.03], [-8.437, 9.999, 15.21], [-8.317, 14.885, 14.978], [-9.406, 12.478, 15.354], [-5.903, 15.154, 15.383], [-12.1, 12.523, 14.885], [-13.171, 11.339, 16.865], [-3.432, 12.237, 18.343], [-4.643, 9.743, 17.538], [-0.669, 12.39, 17.729], [-4.832, 14.164, 17.476], [-6.112, 11.836, 17.658], [-7.281, 9.482, 17.712], [-7.583, 13.885, 17.314], [-8.785, 11.686, 18.11], [-9.726, 15.073, 18.332], [-10.927, 13.069, 17.197], [-11.33, 10.936, 18.498], [-2.133, 10.262, 17.514], [-13.107, 13.103, 18.536], [-3.202, 10.686, 20.624], [-4.363, 8.364, 20.624], [-0.492, 11.073, 20.624], [-4.75, 12.622, 20.624], [-5.911, 10.299, 20.624], [-2.041, 13.009, 20.624], [-7.46, 12.234, 20.624], [-8.621, 9.912, 20.624], [-9.008, 14.17, 20.624], [-10.169, 11.847, 20.624], [-6.298, 14.557, 20.624], [-11.717, 13.783, 20.624], [-12.879, 11.46, 20.624], [-3.331, 12.105, 22.994], [-4.492, 9.783, 22.994], [-0.622, 12.492, 22.994], [-4.879, 14.041, 22.994], [-6.04, 11.718, 22.994], [-7.202, 9.396, 22.994], [-7.589, 13.654, 22.994], [-8.75, 11.331, 22.994], [-9.137, 15.589, 22.994], [-10.298, 13.267, 22.994], [-11.459, 10.944, 22.994], [-1.783, 10.17, 22.994], [-13.008, 12.88, 22.994]]}, "structure_relaxed_by_DFT": {"cell_angstrom": [[5.032, 5.032, 0.0], [-10.064, 5.032, 0.0], [0.0, 0.0, 28.494]], "elements": ["C", "C", "C", "C", "C", "C", "C", "C", "C", "C", "C", "C", "C", "C", "C", "C", "C", "C", "C", "C", "C", "C", "C", "C", "C", "C", "C", "C", "C", "C", "C", "C", "C", "C", "C", "C", "C", "C", "C", "C", "C", "C", "C", "C", "C", "C", "C", "C", "C", "C", "C", "C", "C", "C", "C", "C", "C", "C", "C", "C", "C", "C", "C", "C", "C", "C", "C", "C", "C", "C", "C", "C", "C", "C", "C", "C", "C", "C", "C", "C", "C", "C", "C", "C", "C", "C", "C", "C", "C", "C", "C", "C", "C", "C", "C", "C", "C", "C", "C", "C", "C", "C", "C", "C", "C", "C", "C", "C", "C", "C", "C", "C", "C", "C", "C", "C", "C", "C", "C", "C", "Zn", "Zn", "Zn", "Zn", "Zn", "Zn", "Zn", "Zn", "Zn", "Zn", "Zn", "Zn", "Zn", "Zn", "Zn", "Zn", "Zn", "Zn", "Zn", "Zn", "Zn", "Zn", "Zn", "Zn", "Zn", "Zn", "Zn", "Zn", "Zn", "Zn", "Zn", "Zn", "Zn", "Zn", "Zn", "Zn", "Zn", "Zn", "Zn", "Zn", "Zn", "Zn", "Zn", "Zn", "Zn", "Zn", "Zn", "Zn", "Zn", "Zn", "Zn", "Zn"], "positions_angstrom": [[-4.344, 3.776, 5.5], [-4.344, 6.292, 5.5], [-4.344, 8.807, 5.5], [0.687, 1.26, 5.5], [0.687, 3.776, 5.5], [0.687, 6.292, 5.5], [-0.688, 3.776, 5.5], [-0.688, 6.292, 5.5], [-5.72, 3.776, 5.5], [-5.72, 6.292, 5.5], [-5.72, 8.808, 5.5], [-0.688, 1.26, 5.5], [-3.866, 2.517, 6.179], [-3.866, 5.033, 6.179], [-3.866, 7.549, 6.179], [-8.898, 5.033, 6.179], [1.165, 2.517, 6.179], [1.165, 5.033, 6.179], [-1.166, 2.518, 6.179], [-1.166, 5.034, 6.179], [-1.166, 7.549, 6.179], [-6.198, 5.034, 6.179], [-6.198, 7.549, 6.179], [3.866, 5.034, 6.179], [-5.032, 2.517, 7.237], [-5.032, 5.033, 7.237], [-5.032, 7.549, 7.237], [-0.0, 0.001, 7.237], [-0.0, 2.517, 7.237], [-0.0, 5.033, 7.237], [-2.516, 2.517, 6.983], [-2.516, 5.033, 6.983], [-2.516, 7.549, 6.983], [-7.548, 5.033, 6.983], [2.516, 2.517, 6.983], [2.516, 5.033, 6.983], [-2.516, 3.775, 7.928], [-2.516, 6.291, 7.928], [-7.548, 3.775, 7.928], [-7.548, 6.291, 7.928], [2.516, 3.775, 7.928], [-2.516, 1.259, 7.928], [-5.032, 3.775, 8.072], [-5.032, 6.291, 8.072], [-5.032, 8.807, 8.072], [-0.0, 1.259, 8.072], [-0.0, 3.775, 8.072], [-0.0, 6.291, 8.072], [-3.774, 3.774, 8.896], [-3.774, 6.29, 8.896], [-3.774, 8.806, 8.896], [1.258, 1.258, 8.896], [1.258, 3.774, 8.896], [1.258, 6.29, 8.896], [-1.258, 3.774, 8.896], [-1.258, 6.29, 8.896], [-6.29, 3.774, 8.896], [-6.29, 6.29, 8.896], [3.774, 3.774, 8.896], [-1.258, 1.258, 8.896], [-3.751, 2.514, 9.784], [-3.751, 5.031, 9.783], [-3.751, 7.548, 9.782], [-8.783, 5.034, 9.785], [1.281, 2.517, 9.787], [1.281, 5.03, 9.787], [-1.282, 2.515, 9.786], [-1.281, 5.03, 9.785], [-1.282, 7.546, 9.782], [-6.313, 5.033, 9.783], [-6.314, 7.549, 9.785], [3.75, 5.033, 9.787], [-5.033, 2.513, 10.618], [-5.032, 5.031, 10.617], [-5.033, 7.549, 10.618], [-0.002, 0.002, 10.622], [-0.0, 2.516, 10.624], [0.001, 5.029, 10.623], [-2.517, 2.513, 10.736], [-2.517, 5.029, 10.73], [-2.516, 7.548, 10.728], [-7.547, 5.034, 10.731], [2.516, 2.518, 10.738], [2.516, 5.031, 10.741], [-2.519, 3.771, 11.66], [-2.518, 6.286, 11.651], [-7.547, 3.777, 11.651], [-7.546, 6.292, 11.663], [2.516, 3.776, 11.673], [-2.517, 1.254, 11.67], [-0.003, 6.287, 11.467], [-5.035, 3.77, 11.462], [-5.03, 6.292, 11.464], [-5.03, 8.806, 11.466], [0.0, 1.262, 11.474], [-0.001, 3.77, 11.476], [-3.868, 3.774, 12.463], [-3.86, 6.284, 12.46], [-3.858, 8.811, 12.458], [1.173, 1.254, 12.475], [1.166, 3.777, 12.488], [1.163, 6.281, 12.48], [-1.175, 3.777, 12.476], [-1.176, 6.283, 12.461], [-6.204, 3.778, 12.46], [-6.197, 6.286, 12.47], [-6.195, 8.812, 12.481], [-1.168, 1.253, 12.485], [-4.205, 2.513, 13.26], [-4.226, 5.027, 13.258], [-4.171, 7.551, 13.256], [-9.246, 5.028, 13.26], [0.829, 2.513, 13.284], [0.791, 5.031, 13.284], [-0.834, 2.516, 13.282], [-0.82, 5.035, 13.265], [-0.867, 7.543, 13.258], [-5.836, 5.031, 13.264], [-5.853, 7.548, 13.266], [4.243, 5.032, 13.278], [-3.789, 10.12, 15.256], [-5.08, 7.624, 15.321], [-1.325, 10.127, 15.21], [-5.037, 12.538, 15.522], [-6.338, 10.057, 15.302], [-2.542, 12.591, 14.771], [-7.499, 12.563, 14.769], [-8.763, 10.041, 15.306], [-8.718, 15.0, 15.168], [-9.969, 12.497, 15.294], [-6.275, 15.049, 15.276], [-12.562, 12.588, 14.719], [-13.548, 11.651, 16.945], [-3.667, 12.61, 18.377], [-4.99, 10.331, 17.502], [-0.868, 12.761, 18.105], [-5.09, 14.463, 17.434], [-6.464, 12.259, 18.321], [-7.548, 9.874, 17.691], [-7.754, 14.216, 17.397], [-9.162, 12.102, 17.985], [-10.078, 15.171, 18.262], [-11.442, 13.352, 17.051], [-11.594, 11.271, 18.478], [-2.383, 10.704, 17.427], [-13.48, 13.576, 18.501], [-3.531, 10.901, 20.59], [-4.692, 8.579, 20.59], [-0.822, 11.288, 20.59], [-5.08, 12.837, 20.59], [-6.241, 10.514, 20.59], [-2.37, 13.224, 20.59], [-7.789, 12.45, 20.59], [-8.95, 10.127, 20.59], [-9.337, 14.385, 20.59], [-10.498, 12.062, 20.59], [-6.628, 14.772, 20.59], [-12.047, 13.998, 20.59], [-13.208, 11.675, 20.59], [-3.66, 12.32, 22.961], [-4.821, 9.998, 22.961], [-0.951, 12.708, 22.961], [-5.208, 14.256, 22.961], [-6.37, 11.933, 22.961], [-7.531, 9.611, 22.961], [-7.918, 13.869, 22.961], [-9.079, 11.546, 22.961], [-9.466, 15.804, 22.961], [-10.627, 13.482, 22.961], [-11.789, 11.159, 22.961], [-2.112, 10.385, 22.961], [-13.337, 13.095, 22.961]]}, "work_of_adhesion_is_capped": "The calculated work to part is larger than the metal's own work of cohesion, so the work of adhesion is the latter. The work to part is the interface's, and a margin of under about 0.1 J/m² doesn't settle which would break first.", "notes_on_the_results": {"warnings": ["The first layer's atoms have moved sideways against one another by 0.7 Å in rms, so that layer has turned or rearranged under the rest of the film, and the results are for that structure. In PET-MAD this placing takes 1.25 J/m² to part, against a median of 1.24 for all 16."]}, "run_times": ["search of a film's placings with PET-MAD (172 atoms): 239 s on 16 vCPUs (AMD EPYC).", "r²SCAN+rVV10 relaxation of a slab, 6 runs (52 to 172 atoms): 114 to 1,572 s each on 16 vCPUs (AMD EPYC, Intel Xeon).", "r²SCAN+rVV10 levels of a slab (172 atoms): 112 s on 16 vCPUs (AMD EPYC)."]}